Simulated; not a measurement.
{"formula": "ScPTe", "space_group": "Pmm2", "property": "Bader charges", "method": {"name": "r²SCAN+rVV10, with Bader's analysis of the density", "program": "our DFT code", "known_error": "In our tests on over 100 crystals, our DFT code's and VASP's mean charges of an element differed by 0.01 e in the median, and by about 0.3 e at most, in perchlorates, where our DFT code's match a calculation with all the electrons."}, "notes": ["A Bader charge is not an oxidation state: in a salt it's usually smaller, and in an alloy it also counts how the atoms share the space.", "Our own script averages the atoms' charges, and gives any maximum of the density on a bond between two like atoms of a non-metal or metalloid to those atoms.", "Electrons between the atoms, as in an electride, count as an atom's unless the density has a maximum there.", "The values leave out spin–orbit coupling."], "values": {"mean_charges_e": {"Sc": 1.63, "P": -0.64, "Te": -0.99}, "mean_basin_volumes_Å3": {"Sc": 11.2, "P": 19.8, "Te": 42.4}}, "structure": {"cell": {"a": 3.585, "b": 11.15, "c": 3.725}, "sites": [["Sc", "2g", 0, 0.1915, 0], ["P", "1a", 0, 0, 0.5127], ["P", "1c", 0.5, 0, 0.9091], ["Te", "2h", 0.5, 0.314, 0.5021]], "relaxed_in": "r²SCAN+rVV10", "starting_structure": "a calculated one from the Alexandria database"}, "ground_state": {"method": "r²SCAN+rVV10", "program": "our DFT code", "energy_above_hull_meV_per_atom": 118, "magnetic_order": "none"}, "run_times": {"this_property": ["Our DFT code, r²SCAN+rVV10 single point with Bader charges (6 atoms, 616 k-points): 44 s on 4 vCPUs (Intel Xeon)."]}}